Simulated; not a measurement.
{"property": "core-level binding energies and their shifts (XPS)", "surface": "bare monoclinic HfO₂(001)", "species": "F2 (fluorine), after a reaction on the surface. It is split into 2 × F (bonded to the surface's Hf). Within the adsorbate 1 F–F bond opened. Within the slab 1 Hf–O bond opened and 1 Hf–O and 1 O–O bonds formed.", "structure_from": "r²SCAN+rVV10 in our DFT code relaxed it, after a search with a learned potential. That search was for the whole adsorbate and met this product on the way, so other products may lie lower, and the barrier to it wasn't calculated. In that functional it lies at -6.70 eV from the clean slab and the free adsorbate.", "series": ["Core levels of the products of the adsorption of fluorinating gases on bare monoclinic HfO₂(001), changing the gas", "Core levels of the products of the adsorption of F2 on monoclinic HfO₂(001), changing how the surface is ended"], "slab": "The slab was cut from the bulk crystal, with 4 trilayers, of which the lowest is held. Its back is bare and relaxed. Here its cell has 64 O, 32 Hf and 2 F in all, on 1.06 nm², which makes 0.95 of the added species per nm². The clean face is metastable, as a rearranged form of a slab of 96 atoms lies about 0.4 eV lower in r²SCAN+rVV10.", "definition": "A binding energy is the energy that takes one electron out of that atom's core shell, with the other electrons relaxed and the nuclei held, as in the main line of an X-ray photoelectron spectrum (XPS). It counts from the clean face's vacuum level, with the substrate's own lines held where they are on the clean face, as spectra are aligned in practice. A measured spectrum counts from the sample's Fermi level, and so lies several eV lower, so it's the distances between the lines here, the substrate's included, that compare with one. A shift is this line less the other, so that a positive one is a higher binding energy. Its initial-state part is the change in the depth of the shell's Kohn–Sham level without a hole, and its final-state part is the rest, which is negative where the hole is better screened. Satellites, multiplets and vibrations are left out.", "method": "Plane-wave PAW DFT in VASP 6.6.1, in r²SCAN, HSE06 and PBEsol, all on that one structure, with a cutoff of 450 eV, real-space projectors, Gaussian smearing of 0.05 eV, the Γ point, and the Coulomb kernel cut off across the vacuum. The PAW files are O, Hf_sv_GW and F. Each energy is the difference of two self-consistent total energies, with and without the hole (ΔSCF). The hole is spherical and has no spin, and the rest of the core is frozen. The runs have no spin. The electron leaves the slab. Our own classical correction turns the thin slab, with a hole in every cell, into a thick solid with one hole. It treats the hole as a charge in a layered dielectric (after Komsa and Pasquarello, Phys. Rev. Lett. 110, 095505, 2013), whose permittivity is the slab's own answer to a field in r²SCAN. With a hole the bands' fillings are held, with few or no empty bands, so VASP's warnings of too few bands and of their order are expected. The energy is minimised until a step gains under 3 meV, or for at most 16 steps (twice, if those still gain over 30), in PBEsol from the ground state's orbitals, and then in each other functional from the last one's. That aims at the state which grows out of the ground state, though where the hole pulls an empty level down, electrons can drift into it. Charges are Bader's, from critic2, and count the hole's own. They're only a rough guide to a shift, since a hole makes its atom's basin swell, and the border between two atoms of one element moves easily. So a species' gain of Bader electrons overstates what the hole draws from the slab, most of all where its atom is bonded to the surface. A bond here is a distance within about 0.4 Å of the sum of two covalent radii.", "scale": "The calculation gives only differences, so each functional is made to match one measured line of each element, which no shift depends on: F 1s at 694.31 eV in HF gas (as given by Beach, 1985); Hf 4f7/2 at 14.2 eV from the Fermi level in hafnium (as given by the X-Ray Data Booklet), with HSE06 made to match r²SCAN on HfCl4 gas instead; O 1s at 539.9 eV in H2O gas (as given by Ozaki et al., 2016). ", "known_errors": "Our lab check was on OH, water and small molecules on oxides, half of them on TiO₂. r²SCAN missed 14 measured shifts between two lines of one element in one sample by 0.30 eV on average, or 11% of their mean size (HSE06 by 0.31 eV and PBEsol by 0.29 eV), and by 1.1 at most, and had the right sign in 14 of the 14 of 0.2 eV or more. It missed 4 distances between lines of unlike elements by 0.34 eV on average, or 0.16% (HSE06 by 0.26 eV and PBEsol by 0.53 eV), and by 0.5 at most. That met our own marks. It had no case like this one, with such a species on this sort of substrate, so these values' errors may be larger. A transition metal's own line in a compound is less sure: r²SCAN missed 6 measured shifts of Ti, Cr, Fe and Co between gases by 0.45 eV on average, or 18% (HSE06 by 0.30 eV). The scale of Hf is set in a metallic crystal, and carries over to other materials less well. On such scales r²SCAN's binding energies of gases were off from measurements by -0.1 to +0.1 eV for Sn, -1.2 to -0.3 eV for Ti, -1.1 to -0.3 eV for Cr, +0.3 to +0.4 eV for Fe and +0.2 to +0.9 eV for Co (at most 0.3%), and no other element was tested. A distance between such a line and another element's has that error too, and shifts between like compounds should be surer. On the molecules by which we chose the PAW files, r²SCAN's shifts differed on average from those of all-electron PySCF, whose whole core relaxes, by 0.03 eV for F (3%; 8 molecules; 0.01 eV in the final-state part alone), 0.04 eV for Hf (2%; 3 molecules; 0.25 eV in the final-state part alone) and 0.03 eV for O (2%; 8 molecules; 0.05 eV in the final-state part alone). In tests on a few insulators and semiconductors, a line moved by 0.03 eV on average and 0.16 at most with the holes twice as far apart, at the same coverage (21 holes, in PBEsol); by 0.03 eV on average and 0.10 at most with a thicker slab (9 holes, in PBEsol); by 0.01 eV on average and 0.08 at most with a finer k-mesh (15 holes, in PBEsol); by 0.03 eV on average and 0.13 at most with a cutoff of 600 eV and exact projectors (9 holes, in r²SCAN). Between our thin slabs of one compound, the distance of the substrate's own lines from each other varies by up to about 0.4 eV (0.7 in SrTiO₃). No shift of a surface species from a free molecule was checked against measurements, and such a one also has the error of the face's vacuum level. The lines are for this coverage, and include the field of the species in the other cells. In three PBEsol tests outside metals, a quarter of the coverage moved a line by 0.14 to 0.37 eV, or 14 to 27% of the species' change to the vacuum level. A line also depends on its structure: bonds 0.02 Å shorter moved one molecule's Hf 4f by 0.22 eV.", "substrate": {"about": "Its own lines are of a hole on one atom near the clean slab's middle, which is only 5 Å under its outermost atoms, moved by their initial-state shifts to the mean of that element's atoms there.", "binding_energy_eV": {"Hf 4f7/2": {"r²SCAN": 22.11, "HSE06": 22.1, "PBEsol": 21.76}, "O 1s": {"r²SCAN": 536.05, "HSE06": 536.04, "PBEsol": 536.18}}, "standard_deviation_of_those_atoms'_levels_in_r²SCAN_eV": {"Hf": 0.02, "O": 0.19}, "electronic_permittivity_in_the_slab's_middle_in_r²SCAN": 4.2, "change_of_the_vacuum_level_from_the_clean_face's_in_r²SCAN_eV": 0.52}, "lines": [{"line": "F 1s", "atom": "F1", "which_is": "F, bonded to 2 Hf of the surface", "atoms_like_it_with_itself": 1, "bond_lengths_ang": {"surface Hf": [2.06, 2.17]}, "height_over_the_clean_face's_outermost_heavy_atom_ang": 0.1, "binding_energy_eV": {"r²SCAN": 691.08, "HSE06": 691.02, "PBEsol": 691.05}, "shifts": [{"from": "free F2's F bonded to F", "eV": {"r²SCAN": -5.67, "HSE06": -5.71, "PBEsol": -5.79}, "initial-state_part_in_r²SCAN_eV": -2.77, "final-state_part_in_r²SCAN_eV": -2.9}], "in_r²SCAN": {"bader_charge_without_and_with_the_hole_e": [-0.74, 0.0], "species'_gain_of_bader_electrons_with_the_hole": 0.27, "correction_for_the_hole's_images_already_included_eV": 2.93}}, {"line": "F 1s", "atom": "F2", "which_is": "F, bonded to Hf of the surface", "atoms_like_it_with_itself": 1, "bond_lengths_ang": {"surface Hf": [1.94]}, "height_over_the_clean_face's_outermost_heavy_atom_ang": 0.2, "binding_energy_eV": {"r²SCAN": 689.92, "HSE06": 689.84, "PBEsol": 689.92}, "shifts": [{"from": "free F2's F bonded to F", "eV": {"r²SCAN": -6.82, "HSE06": -6.9, "PBEsol": -6.92}, "initial-state_part_in_r²SCAN_eV": -3.9, "final-state_part_in_r²SCAN_eV": -2.92}], "in_r²SCAN": {"bader_charge_without_and_with_the_hole_e": [-0.72, 0.03], "species'_gain_of_bader_electrons_with_the_hole": 0.25, "correction_for_the_hole's_images_already_included_eV": 2.97}}, {"line": "Hf 4f7/2", "atom": "Hf3", "which_is": "surface Hf bonded to 5 O, and to F of the species", "atoms_like_it_with_itself": 1, "bond_lengths_ang": {"O": [1.95, 2.04, 2.17, 2.18, 2.25], "species F": [1.94]}, "height_over_the_clean_face's_outermost_heavy_atom_ang": -0.8, "binding_energy_eV": {"r²SCAN": 22.08, "HSE06": 22.08, "PBEsol": 21.73}, "shifts": [{"from": "the substrate's own line", "eV": {"r²SCAN": -0.03, "HSE06": -0.02, "PBEsol": -0.02}, "initial-state_part_in_r²SCAN_eV": -0.39, "final-state_part_in_r²SCAN_eV": 0.36}], "in_r²SCAN": {"bader_charge_without_and_with_the_hole_e": [2.64, 2.81], "correction_for_the_hole's_images_already_included_eV": 2.84}}, {"line": "Hf 4f7/2", "atom": "Hf4", "which_is": "surface Hf bonded to 5 O, and to F of the species", "atoms_like_it_with_itself": 2, "bond_lengths_ang": {"O": [1.96, 2.0, 2.13, 2.14, 2.26], "species F": [2.17]}, "height_over_the_clean_face's_outermost_heavy_atom_ang": -0.9, "binding_energy_eV": {"r²SCAN": 22.47, "HSE06": 22.5, "PBEsol": 22.12}, "shifts": [{"from": "the substrate's own line", "eV": {"r²SCAN": 0.36, "HSE06": 0.4, "PBEsol": 0.36}, "initial-state_part_in_r²SCAN_eV": 0.13, "final-state_part_in_r²SCAN_eV": 0.23}], "in_r²SCAN": {"bader_charge_without_and_with_the_hole_e": [2.64, 2.78], "correction_for_the_hole's_images_already_included_eV": 2.8}}, {"line": "O 1s", "atom": "O5", "which_is": "surface O bonded to O and 2 Hf", "atoms_like_it_with_itself": 2, "bond_lengths_ang": {"O": [1.48], "Hf": [2.09, 2.25]}, "height_over_the_clean_face's_outermost_heavy_atom_ang": 0.0, "doubt": "Its energy was slow to settle, probably as electrons drifted into a level that the hole pulls down. So every functional's value may include some or all of that transfer, and a measured line may be split, or lie higher. ", "binding_energy_eV": {"r²SCAN": 537.78, "HSE06": 537.83, "PBEsol": 537.88}, "shifts": [{"from": "the substrate's own line", "eV": {"r²SCAN": 1.73, "HSE06": 1.79, "PBEsol": 1.7}, "initial-state_part_in_r²SCAN_eV": 1.36, "final-state_part_in_r²SCAN_eV": 0.37}], "in_r²SCAN": {"bader_charge_without_and_with_the_hole_e": [-0.69, -0.39], "range_of_the_like_atoms'_initial-state_shifts_from_this_one_eV": [0.0, 0.07], "correction_for_the_hole's_images_already_included_eV": 2.89}}, {"line": "Hf 4f7/2", "atom": "Hf6", "which_is": "surface Hf bonded to 7 O", "atoms_like_it_with_itself": 1, "bond_lengths_ang": {"O": "2.01 to 2.27"}, "height_over_the_clean_face's_outermost_heavy_atom_ang": -1.2, "binding_energy_eV": {"r²SCAN": 21.99, "HSE06": 21.98, "PBEsol": 21.65}, "shifts": [{"from": "the substrate's own line", "eV": {"r²SCAN": -0.12, "HSE06": -0.12, "PBEsol": -0.1}, "initial-state_part_in_r²SCAN_eV": -0.31, "final-state_part_in_r²SCAN_eV": 0.19}], "in_r²SCAN": {"bader_charge_without_and_with_the_hole_e": [2.62, 2.76], "correction_for_the_hole's_images_already_included_eV": 2.79}}], "agreement_of_the_functionals": {"shifts_whose_sign_they_agree_on": 5, "shifts_whose_sign_they_disagree_on": 0, "other_shifts_within_0.1_eV_of_zero_in_one_or_more": 1, "their_mean_span": "0.06 eV, or 3% of the shifts' mean size"}, "clean_face's_top_atoms'_binding_energies_in_r²SCAN_eV": ["O bonded to 2 Hf, 0.3 Å deep: 535.15", "Hf bonded to 5 O, 0.9 Å deep: 22.14", "Hf bonded to 6 O, 1.1 Å deep: 21.97", "O bonded to 3 Hf, 1.7 Å deep: 536.33", "O bonded to 4 Hf, 2.0 Å deep: 536.36", "O bonded to 4 Hf, 2.6 Å deep: 536.13"], "structure": {"about": "In Å, with z along the outward normal. The atoms with lines are numbered, and the rest of the species and the slab's nearest atoms follow.", "cell_ang": [[10.179, 0.0, 0.0], [0.0, 10.368, 0.0], [0.0, 0.0, 21.0]], "atoms": ["F1 0.00 0.00 0.00", "F2 -2.77 0.36 0.12", "Hf3 -3.97 1.50 -0.90", "Hf4 1.31 1.41 -1.00", "O5 -5.73 0.33 -0.12", "Hf6 -5.72 -1.38 -1.32", "O -7.15 0.06 -0.45", "O -4.86 3.01 -0.03", "O 0.23 2.78 -0.11", "O 2.69 2.68 -1.69", "O -4.77 -2.71 -0.13", "O -2.47 2.64 -1.69", "O -7.34 -2.54 -1.81", "Hf -0.46 -1.52 -1.32", "O 0.92 -0.21 -2.32", "O 0.35 2.31 -2.68", "O -4.24 -0.15 -2.29", "O -4.84 2.40 -2.69", "O -6.59 -0.53 -3.16", "O -4.60 -2.77 -2.73", "O 0.41 -2.84 -0.13", "Hf -6.02 4.00 -1.25", "Hf 1.88 3.46 -3.56", "Hf -3.48 -3.85 -1.05", "O -2.23 -2.43 -1.65", "Hf -3.23 3.43 -3.56", "O -1.50 -0.45 -2.99", "Hf -8.20 -1.66 -3.63", "Hf -0.97 3.92 -1.23", "Hf -3.10 -1.59 -3.54"]}, "run_times": ["the ground state of a slab in VASP, in PBEsol and then r²SCAN and then HSE06, with its answer to a field (98 atoms): 1,555 s on 16 vCPUs (Intel Xeon).", "a core hole of a slab in VASP, in PBEsol and then r²SCAN and then HSE06, 6 runs (98 atoms): 1,106 to 1,745 s each on 16 vCPUs (AMD EPYC, Intel Xeon)."]}